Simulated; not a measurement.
{"material": "amorphous Nb₀.₈Sn₀.₂O₂.₄ on GaN", "family": "amorphous insulators on GaN and silicon carbide", "design": {"channel": "GaN", "host": "Nb", "guest": "Sn", "share": 0.2, "nitrogen": 0}, "what": "one periodic stack of amorphous Nb₀.₈Sn₀.₂O₂.₄ and GaN(0001), with two interfaces", "formula": "Ga120Nb24Sn6H18N120O81", "method": "Quenched from the melt with the learned potential PET-MAD, and partly relaxed in r²SCAN with the channel's inner planes held. The barriers use this stack's line-up, HSE06 edges for the channel, and dielectric-dependent PBE0 edges for the vibrating glass. The channel is two mirrored halves, whose backs are capped with hydrogen and face each other across a gap.", "check_against_measurements": {"summary": "Barriers for holes were compared with 18 photoemission values from three groups, mostly of simple oxides on GaN. A change of insulator within one group's values was 0.63 eV off, against 1.03 eV for predicting no change, but among the metal oxides alone it was hardly better than predicting no change. Barriers for electrons failed the same check (1.6 eV off, no better than no change), and oxynitrides, the interface's own dipole and the other properties are unchecked.", "properties": {"barrier for holes": {"bar": "missed, with an error in a change of 0.63 eV, where 0.5 was allowed and predicting no change gives 1.03", "least_change_taken_as_resolved": "0.65 eV"}}, "failed": {"barrier for electrons": "an error in a change of 1.63 eV, against a bar of 0.50 and 1.60 for predicting no change"}}, "known_limit": "Against 12 measured cases on GaN and SiC, ten of this method's conduction edges were within about 0.8 eV, as often high as low. MgO's was about 3 eV too low, and that of an oxide of Al and Ti 1.5 eV too high. So a change in the barrier for electrons between insulators was no better than predicting none.", "caveats": ["By our own rule, a cell is partly crystallised if its cations' strongest Bragg peak is over half a perfect crystal's. Glassy ones have 0.15 to 0.4 of it, and some lie between.", "The hybrid's gaps of these glasses can miss those of real films by about 2 eV either way. Silica's is 9.9 eV against a measured 8.9 (Afanas'ev and Stesmans, 2000), and MgO's barriers on GaN are 2.3 eV for holes and 0.1 for electrons, against a measured 1.2 and 2.8 (Supardan and colleagues, 2019)."], "quench_ps": 13.8, "partly_crystallised": false, "strongest_bragg_peak_of_the_cations": 0.212, "barriers_ev": {"electrons": 0.581, "holes": 1.549}, "r2scan_gap_at_one_k_point_ev": 1.754, "largest_force_left_ev_angstrom": 0.352, "structure_from_learned_potential": {"lattice_angstrom": [[9.567, 5.524, 0.0], [-9.567, 5.524, 0.0], [0.0, 0.0, 51.856]], "sites_fractional": [["Ga", 0.9994, 0.5042, 0.5408], ["Ga", 0.1678, 0.8374, 0.5447], ["Ga", 0.9997, 0.0031, 0.5404], ["Ga", 0.1665, 0.3328, 0.5426], ["Ga", 0.3316, 0.6672, 0.5393], ["Ga", 0.3317, 0.1695, 0.5412], ["Ga", 0.5013, 0.5063, 0.5413], ["Ga", 0.6661, 0.8374, 0.5412], ["Ga", 0.5003, 0.0018, 0.5404], ["Ga", 0.6684, 0.3401, 0.5398], ["Ga", 0.8326, 0.6694, 0.542], ["Ga", 0.8352, 0.1683, 0.5401], ["N", 0.1659, 0.6708, 0.5291], ["N", 0.3337, 0.0024, 0.5295], ["N", 0.1654, 0.168, 0.528], ["N", 0.3318, 0.5, 0.5289], ["N", 0.4995, 0.8353, 0.528], ["N", 0.4995, 0.338, 0.529], ["N", 0.6691, 0.6723, 0.5285], ["N", 0.832, 0.0011, 0.5279], ["N", 0.6671, 0.17, 0.5286], ["N", 0.8345, 0.5059, 0.5279], ["N", 0.0006, 0.8351, 0.53], ["N", 0.0016, 0.3376, 0.5293], ["Ga", 0.1663, 0.6679, 0.4914], ["Ga", 0.3326, 0.9997, 0.4917], ["Ga", 0.1664, 0.167, 0.491], ["Ga", 0.3329, 0.4993, 0.4913], ["Ga", 0.5005, 0.8338, 0.4908], ["Ga", 0.4995, 0.3339, 0.4913], ["Ga", 0.6676, 0.6676, 0.4913], ["Ga", 0.8331, 0.9997, 0.4908], ["Ga", 0.6666, 0.1669, 0.491], ["Ga", 0.8337, 0.5013, 0.4908], ["Ga", 0.0005, 0.8333, 0.4919], ["Ga", 0.0009, 0.3341, 0.4914], ["N", 0.0, 0.5, 0.4786], ["N", 0.1667, 0.8333, 0.4786], ["N", 0.0, 0.0, 0.4786], ["N", 0.1667, 0.3333, 0.4786], ["N", 0.3333, 0.6667, 0.4786], ["N", 0.3333, 0.1667, 0.4786], ["N", 0.5, 0.5, 0.4786], ["N", 0.6667, 0.8333, 0.4786], ["N", 0.5, 0.0, 0.4786], ["N", 0.6667, 0.3333, 0.4786], ["N", 0.8333, 0.6667, 0.4786], ["N", 0.8333, 0.1667, 0.4786], ["Ga", 0.0, 0.5, 0.4409], ["Ga", 0.1667, 0.8333, 0.4409], ["Ga", 0.0, 0.0, 0.4409], ["Ga", 0.1667, 0.3333, 0.4409], ["Ga", 0.3333, 0.6667, 0.4409], ["Ga", 0.3333, 0.1667, 0.4409], ["Ga", 0.5, 0.5, 0.4409], ["Ga", 0.6667, 0.8333, 0.4409], ["Ga", 0.5, 0.0, 0.4409], ["Ga", 0.6667, 0.3333, 0.4409], ["Ga", 0.8333, 0.6667, 0.4409], ["Ga", 0.8333, 0.1667, 0.4409], ["N", 0.1667, 0.6667, 0.4286], ["N", 0.3333, 1.0, 0.4286], ["N", 0.1667, 0.1667, 0.4286], ["N", 0.3333, 0.5, 0.4286], ["N", 0.5, 0.8333, 0.4286], ["N", 0.5, 0.3333, 0.4286], ["N", 0.6667, 0.6667, 0.4286], ["N", 0.8333, 1.0, 0.4286], ["N", 0.6667, 0.1667, 0.4286], ["N", 0.8333, 0.5, 0.4286], ["N", 0.0, 0.8333, 0.4286], ["N", 1.0, 0.3333, 0.4286], ["Ga", 0.1667, 0.6667, 0.3908], ["Ga", 0.3333, 1.0, 0.3908], ["Ga", 0.1667, 0.1667, 0.3908], ["Ga", 0.3333, 0.5, 0.3908], ["Ga", 0.5, 0.8333, 0.3908], ["Ga", 0.5, 0.3333, 0.3908], ["Ga", 0.6667, 0.6667, 0.3908], ["Ga", 0.8333, 1.0, 0.3908], ["Ga", 0.6667, 0.1667, 0.3908], ["Ga", 0.8333, 0.5, 0.3908], ["Ga", 0.0, 0.8333, 0.3908], ["Ga", 1.0, 0.3333, 0.3908], ["N", 0.0, 0.5, 0.3785], ["N", 0.1667, 0.8333, 0.3785], ["N", 0.0, 0.0, 0.3785], ["N", 0.1667, 0.3333, 0.3785], ["N", 0.3333, 0.6667, 0.3785], ["N", 0.3333, 0.1667, 0.3785], ["N", 0.5, 0.5, 0.3785], ["N", 0.6667, 0.8333, 0.3785], ["N", 0.5, 0.0, 0.3785], ["N", 0.6667, 0.3333, 0.3785], ["N", 0.8333, 0.6667, 0.3785], ["N", 0.8333, 0.1667, 0.3785], ["Ga", 0.0, 0.5, 0.3407], ["Ga", 0.1667, 0.8333, 0.3407], ["Ga", 0.0, 0.0, 0.3407], ["Ga", 0.1667, 0.3333, 0.3407], ["Ga", 0.3333, 0.6667, 0.3407], ["Ga", 0.3333, 0.1667, 0.3407], ["Ga", 0.5, 0.5, 0.3407], ["Ga", 0.6667, 0.8333, 0.3407], ["Ga", 0.5, 0.0, 0.3407], ["Ga", 0.6667, 0.3333, 0.3407], ["Ga", 0.8333, 0.6667, 0.3407], ["Ga", 0.8333, 0.1667, 0.3407], ["N", 0.1667, 0.6667, 0.3284], ["N", 0.3333, 1.0, 0.3284], ["N", 0.1667, 0.1667, 0.3284], ["N", 0.3333, 0.5, 0.3284], ["N", 0.5, 0.8333, 0.3284], ["N", 0.5, 0.3333, 0.3284], ["N", 0.6667, 0.6667, 0.3284], ["N", 0.8333, 1.0, 0.3284], ["N", 0.6667, 0.1667, 0.3284], ["N", 0.8333, 0.5, 0.3284], ["N", 0.0, 0.8333, 0.3284], ["N", 1.0, 0.3333, 0.3284], ["H", 0.3333, 1.0, 0.3087], ["H", 0.1667, 0.1667, 0.3087], ["H", 0.3333, 0.5, 0.3087], ["H", 0.5, 0.8333, 0.3087], ["H", 0.6667, 0.6667, 0.3087], ["H", 0.6667, 0.1667, 0.3087], ["H", 0.8333, 0.5, 0.3087], ["H", 0.0, 0.8333, 0.3087], ["H", 1.0, 0.3333, 0.3087], ["Ga", 0.0037, 0.5002, 0.0003], ["Ga", 0.1673, 0.8363, 0.0002], ["Ga", 0.0004, 0.0009, 0.9997], ["Ga", 0.166, 0.3332, 0.9995], ["Ga", 0.3344, 0.6694, 0.9967], ["Ga", 0.3318, 0.165, 0.0003], ["Ga", 0.4988, 0.4967, 0.9991], ["Ga", 0.6659, 0.8349, 0.0], ["Ga", 0.4942, 0.0003, 0.9988], ["Ga", 0.6626, 0.3272, 0.0008], ["Ga", 0.8313, 0.6657, 0.0062], ["Ga", 0.8357, 0.1696, 0.9988], ["N", 0.1692, 0.6691, 0.0119], ["N", 0.3313, 0.0014, 0.0139], ["N", 0.1665, 0.1671, 0.0129], ["N", 0.3349, 0.5029, 0.011], ["N", 0.4985, 0.8333, 0.0117], ["N", 0.4988, 0.3327, 0.0132], ["N", 0.6636, 0.6647, 0.0127], ["N", 0.8325, 0.001, 0.012], ["N", 0.6665, 0.1635, 0.0122], ["N", 0.8325, 0.498, 0.0121], ["N", 0.9954, 0.833, 0.0134], ["N", 0.0011, 0.3338, 0.0133], ["Ga", 0.1682, 0.6675, 0.0493], ["Ga", 0.3338, 0.0009, 0.0503], ["Ga", 0.1672, 0.1672, 0.0498], ["Ga", 0.3333, 0.5008, 0.0489], ["Ga", 0.4989, 0.8333, 0.0491], ["Ga", 0.4992, 0.333, 0.05], ["Ga", 0.6644, 0.6663, 0.0505], ["Ga", 0.8334, 0.0007, 0.0494], ["Ga", 0.6664, 0.165, 0.0495], ["Ga", 0.8334, 0.498, 0.0504], ["Ga", 0.0014, 0.8353, 0.0507], ["Ga", 0.0002, 0.3326, 0.05], ["N", 0.0, 0.5, 0.0624], ["N", 0.1667, 0.8333, 0.0624], ["N", 0.0, 0.0, 0.0624], ["N", 0.1667, 0.3333, 0.0624], ["N", 0.3333, 0.6667, 0.0624], ["N", 0.3333, 0.1667, 0.0624], ["N", 0.5, 0.5, 0.0624], ["N", 0.6667, 0.8333, 0.0624], ["N", 0.5, 0.0, 0.0624], ["N", 0.6667, 0.3333, 0.0624], ["N", 0.8333, 0.6667, 0.0624], ["N", 0.8333, 0.1667, 0.0624], ["Ga", 0.0, 0.5, 0.1002], ["Ga", 0.1667, 0.8333, 0.1002], ["Ga", 0.0, 0.0, 0.1002], ["Ga", 0.1667, 0.3333, 0.1002], ["Ga", 0.3333, 0.6667, 0.1002], ["Ga", 0.3333, 0.1667, 0.1002], ["Ga", 0.5, 0.5, 0.1002], ["Ga", 0.6667, 0.8333, 0.1002], ["Ga", 0.5, 0.0, 0.1002], ["Ga", 0.6667, 0.3333, 0.1002], ["Ga", 0.8333, 0.6667, 0.1002], ["Ga", 0.8333, 0.1667, 0.1002], ["N", 0.1667, 0.6667, 0.1125], ["N", 0.3333, 1.0, 0.1125], ["N", 0.1667, 0.1667, 0.1125], ["N", 0.3333, 0.5, 0.1125], ["N", 0.5, 0.8333, 0.1125], ["N", 0.5, 0.3333, 0.1125], ["N", 0.6667, 0.6667, 0.1125], ["N", 0.8333, 1.0, 0.1125], ["N", 0.6667, 0.1667, 0.1125], ["N", 0.8333, 0.5, 0.1125], ["N", 0.0, 0.8333, 0.1125], ["N", 1.0, 0.3333, 0.1125], ["Ga", 0.1667, 0.6667, 0.1503], ["Ga", 0.3333, 1.0, 0.1503], ["Ga", 0.1667, 0.1667, 0.1503], ["Ga", 0.3333, 0.5, 0.1503], ["Ga", 0.5, 0.8333, 0.1503], ["Ga", 0.5, 0.3333, 0.1503], ["Ga", 0.6667, 0.6667, 0.1503], ["Ga", 0.8333, 1.0, 0.1503], ["Ga", 0.6667, 0.1667, 0.1503], ["Ga", 0.8333, 0.5, 0.1503], ["Ga", 0.0, 0.8333, 0.1503], ["Ga", 1.0, 0.3333, 0.1503], ["N", 0.0, 0.5, 0.1626], ["N", 0.1667, 0.8333, 0.1626], ["N", 0.0, 0.0, 0.1626], ["N", 0.1667, 0.3333, 0.1626], ["N", 0.3333, 0.6667, 0.1626], ["N", 0.3333, 0.1667, 0.1626], ["N", 0.5, 0.5, 0.1626], ["N", 0.6667, 0.8333, 0.1626], ["N", 0.5, 0.0, 0.1626], ["N", 0.6667, 0.3333, 0.1626], ["N", 0.8333, 0.6667, 0.1626], ["N", 0.8333, 0.1667, 0.1626], ["Ga", 0.0, 0.5, 0.2003], ["Ga", 0.1667, 0.8333, 0.2003], ["Ga", 0.0, 0.0, 0.2003], ["Ga", 0.1667, 0.3333, 0.2003], ["Ga", 0.3333, 0.6667, 0.2003], ["Ga", 0.3333, 0.1667, 0.2003], ["Ga", 0.5, 0.5, 0.2003], ["Ga", 0.6667, 0.8333, 0.2003], ["Ga", 0.5, 0.0, 0.2003], ["Ga", 0.6667, 0.3333, 0.2003], ["Ga", 0.8333, 0.6667, 0.2003], ["Ga", 0.8333, 0.1667, 0.2003], ["N", 0.1667, 0.6667, 0.2127], ["N", 0.3333, 1.0, 0.2127], ["N", 0.1667, 0.1667, 0.2127], ["N", 0.3333, 0.5, 0.2127], ["N", 0.5, 0.8333, 0.2127], ["N", 0.5, 0.3333, 0.2127], ["N", 0.6667, 0.6667, 0.2127], ["N", 0.8333, 1.0, 0.2127], ["N", 0.6667, 0.1667, 0.2127], ["N", 0.8333, 0.5, 0.2127], ["N", 0.0, 0.8333, 0.2127], ["N", 1.0, 0.3333, 0.2127], ["H", 0.3333, 1.0, 0.2324], ["H", 0.1667, 0.1667, 0.2324], ["H", 0.3333, 0.5, 0.2324], ["H", 0.5, 0.8333, 0.2324], ["H", 0.6667, 0.6667, 0.2324], ["H", 0.6667, 0.1667, 0.2324], ["H", 0.8333, 0.5, 0.2324], ["H", 0.0, 0.8333, 0.2324], ["H", 1.0, 0.3333, 0.2324], ["O", 0.8151, 0.3538, 0.6179], ["O", 0.2478, 0.807, 0.9241], ["O", 0.6913, 0.3493, 0.5749], ["Nb", 0.6515, 0.6681, 0.6009], ["O", 0.9808, 0.4107, 0.7331], ["Nb", 0.2098, 0.2062, 0.6005], ["O", 0.3073, 0.6936, 0.8827], ["O", 0.2333, 0.8543, 0.7809], ["O", 0.6705, 0.8102, 0.9658], ["O", 0.3255, 0.3077, 0.9223], ["O", 0.3648, 0.027, 0.71], ["O", 0.1725, 0.3188, 0.5773], ["Sn", 0.5214, 0.1569, 0.7347], ["O", 0.0691, 0.4706, 0.8526], ["O", 0.3457, 0.6885, 0.5749], ["O", 0.0173, 0.6129, 0.8871], ["Sn", 0.4114, 0.5145, 0.8743], ["Sn", 0.1782, 0.8636, 0.6168], ["O", 0.0176, 0.2069, 0.9225], ["O", 0.5221, 0.7087, 0.6178], ["O", 0.0111, 0.491, 0.9658], ["O", 0.0109, 0.4062, 0.8001], ["O", 0.1417, 0.8678, 0.9679], ["O", 0.5242, 0.0009, 0.5767], ["O", 0.0137, 0.0694, 0.8319], ["O", 0.8068, 0.8477, 0.6154], ["O", 0.645, 0.4198, 0.918], ["O", 0.8146, 0.6522, 0.8995], ["Nb", 0.823, 0.4811, 0.8953], ["O", 0.468, 0.6223, 0.9159], ["O", 0.9977, 0.6734, 0.6207], ["O", 0.2362, 0.9065, 0.6562], ["O", 0.9844, 0.021, 0.5754], ["O", 0.4587, 0.9963, 0.9654], ["Nb", 0.3561, 0.035, 0.7913], ["O", 0.1714, 0.8419, 0.5789], ["O", 0.0091, 0.0337, 0.9654], ["O", 0.5213, 0.4833, 0.9643], ["O", 0.813, 0.6503, 0.5783], ["O", 0.7733, 0.866, 0.9103], ["Nb", 0.4669, 0.8171, 0.5969], ["O", 0.864, 0.2875, 0.6795], ["O", 0.7244, 0.9772, 0.8048], ["O", 0.2711, 0.0776, 0.8182], ["O", 0.8363, 0.2022, 0.843], ["O", 0.9829, 0.5222, 0.5761], ["Sn", 0.3009, 0.9817, 0.9447], ["O", 0.1739, 0.0402, 0.923], ["Nb", 0.3079, 0.68, 0.9255], ["O", 0.733, 0.3347, 0.7472], ["Nb", 0.3841, 0.0458, 0.6742], ["O", 0.6366, 0.3131, 0.9661], ["O", 0.156, 0.3248, 0.9644], ["O", 0.7777, 0.3962, 0.8651], ["O", 0.6647, 0.3588, 0.6567], ["O", 0.859, 0.2078, 0.9645], ["O", 0.6176, 0.6416, 0.8648], ["Nb", 0.129, 0.1646, 0.9418], ["O", 0.3418, 0.6754, 0.9614], ["O", 0.4542, 0.3433, 0.8769], ["O", 0.7181, 0.078, 0.6216], ["O", 0.8623, 0.5419, 0.7009], ["Nb", 0.3379, 0.193, 0.8963], ["O", 0.033, 0.8379, 0.8124], ["O", 0.2001, 0.696, 0.8246], ["O", 0.7501, 0.9254, 0.8619], ["O", 0.1696, 0.0362, 0.6178], ["O", 0.3551, 0.3383, 0.6215], ["Nb", 0.0723, 0.7043, 0.8015], ["O", 0.6603, 0.8446, 0.5772], ["Nb", 0.8689, 0.5335, 0.5999], ["O", 0.9748, 0.5854, 0.7731], ["O", 0.5497, 0.0565, 0.6639], ["Nb", 0.5188, 0.3253, 0.635], ["Nb", 0.521, 0.3407, 0.9444], ["O", 0.5196, 0.8759, 0.9251], ["Nb", 0.7817, 0.7728, 0.8792], ["O", 0.3165, 0.1777, 0.5758], ["Nb", 0.9182, 0.3979, 0.8304], ["Nb", 0.6146, 0.79, 0.9312], ["Nb", 0.1634, 0.6743, 0.8627], ["Nb", 0.6888, 0.1022, 0.7846], ["O", 0.5295, 0.5535, 0.5756], ["O", 0.1573, 0.5019, 0.9235], ["O", 0.5059, 0.0385, 0.8063], ["Sn", 0.6768, 0.1847, 0.5932], ["O", 0.3521, 0.8421, 0.6184], ["O", 0.8239, 0.1531, 0.5757], ["O", 0.5237, 0.1895, 0.6163], ["O", 0.1897, 0.8613, 0.8589], ["O", 0.9195, 0.5664, 0.825], ["O", 0.1971, 0.1015, 0.8708], ["Nb", 0.8355, 0.0403, 0.8352], ["Nb", 0.826, 0.3771, 0.7084], ["O", 0.7461, 0.2827, 0.7977], ["O", 0.5683, 0.0346, 0.7558], ["Nb", 0.1188, 0.9707, 0.8431], ["O", 0.9402, 0.8392, 0.8593], ["O", 0.3922, 0.2114, 0.6628], ["Sn", 0.7339, 0.2183, 0.6509], ["O", 0.3323, 0.1777, 0.9646], ["O", 0.8602, 0.1879, 0.7673], ["O", 0.4073, 0.1624, 0.7637], ["O", 0.4423, 0.1438, 0.9194], ["Nb", 0.8668, 0.0268, 0.6011], ["O", 0.6221, 0.2532, 0.7039], ["Nb", 0.9039, 0.3882, 0.7658], ["O", 0.6606, 0.5211, 0.6193], ["O", 0.8651, 0.3691, 0.9182], ["O", 0.0137, 0.1553, 0.619], ["Nb", 0.9831, 0.3508, 0.9419]]}, "structure_after_r2scan": {"lattice_angstrom": [[9.567, 5.524, 0.0], [-9.567, 5.524, 0.0], [0.0, 0.0, 51.856]], "sites_fractional": [["Ga", 0.0014, 0.5021, 0.5404], ["Ga", 0.1696, 0.835, 0.5444], ["Ga", 0.0018, 0.0011, 0.5401], ["Ga", 0.169, 0.3305, 0.543], ["Ga", 0.3335, 0.6657, 0.5391], ["Ga", 0.3335, 0.1674, 0.5412], ["Ga", 0.5031, 0.5041, 0.5415], ["Ga", 0.6681, 0.8354, 0.5412], ["Ga", 0.5021, 0.9993, 0.5406], ["Ga", 0.6704, 0.3375, 0.5399], ["Ga", 0.8344, 0.6667, 0.542], ["Ga", 0.8374, 0.1656, 0.5401], ["N", 0.1678, 0.6689, 0.529], ["N", 0.3355, 0.0005, 0.5296], ["N", 0.1676, 0.1666, 0.5281], ["N", 0.3337, 0.498, 0.5291], ["N", 0.5017, 0.8336, 0.5281], ["N", 0.5017, 0.3361, 0.5292], ["N", 0.6709, 0.6703, 0.5288], ["N", 0.8339, 0.9989, 0.5279], ["N", 0.6692, 0.1678, 0.5287], ["N", 0.8362, 0.5038, 0.528], ["N", 0.0022, 0.8328, 0.53], ["N", 0.0041, 0.3354, 0.5295], ["Ga", 0.1667, 0.6678, 0.4913], ["Ga", 0.333, 0.9996, 0.4917], ["Ga", 0.1668, 0.167, 0.4911], ["Ga", 0.333, 0.4989, 0.4914], ["Ga", 0.5008, 0.8337, 0.4908], ["Ga", 0.4998, 0.3337, 0.4914], ["Ga", 0.6677, 0.6675, 0.4913], ["Ga", 0.8332, 0.9994, 0.4908], ["Ga", 0.6668, 0.1666, 0.4911], ["Ga", 0.8338, 0.5011, 0.4908], ["Ga", 0.0005, 0.8328, 0.4919], ["Ga", 0.0013, 0.3339, 0.4915], ["N", 0.0, 0.5, 0.4786], ["N", 0.1667, 0.8333, 0.4786], ["N", 0.0, 0.0, 0.4786], ["N", 0.1667, 0.3333, 0.4786], ["N", 0.3333, 0.6667, 0.4786], ["N", 0.3333, 0.1667, 0.4786], ["N", 0.5, 0.5, 0.4786], ["N", 0.6667, 0.8333, 0.4786], ["N", 0.5, 0.0, 0.4786], ["N", 0.6667, 0.3333, 0.4786], ["N", 0.8333, 0.6667, 0.4786], ["N", 0.8333, 0.1667, 0.4786], ["Ga", 0.0, 0.5, 0.4409], ["Ga", 0.1667, 0.8333, 0.4409], ["Ga", 0.0, 0.0, 0.4409], ["Ga", 0.1667, 0.3333, 0.4409], ["Ga", 0.3333, 0.6667, 0.4409], ["Ga", 0.3333, 0.1667, 0.4409], ["Ga", 0.5, 0.5, 0.4409], ["Ga", 0.6667, 0.8333, 0.4409], ["Ga", 0.5, 0.0, 0.4409], ["Ga", 0.6667, 0.3333, 0.4409], ["Ga", 0.8333, 0.6667, 0.4409], ["Ga", 0.8333, 0.1667, 0.4409], ["N", 0.1667, 0.6667, 0.4286], ["N", 0.3333, 1.0, 0.4286], ["N", 0.1667, 0.1667, 0.4286], ["N", 0.3333, 0.5, 0.4286], ["N", 0.5, 0.8333, 0.4286], ["N", 0.5, 0.3333, 0.4286], ["N", 0.6667, 0.6667, 0.4286], ["N", 0.8333, 1.0, 0.4286], ["N", 0.6667, 0.1667, 0.4286], ["N", 0.8333, 0.5, 0.4286], ["N", 0.0, 0.8333, 0.4286], ["N", 1.0, 0.3333, 0.4286], ["Ga", 0.1667, 0.6667, 0.3908], ["Ga", 0.3333, 1.0, 0.3908], ["Ga", 0.1667, 0.1667, 0.3908], ["Ga", 0.3333, 0.5, 0.3908], ["Ga", 0.5, 0.8333, 0.3908], ["Ga", 0.5, 0.3333, 0.3908], ["Ga", 0.6667, 0.6667, 0.3908], ["Ga", 0.8333, 1.0, 0.3908], ["Ga", 0.6667, 0.1667, 0.3908], ["Ga", 0.8333, 0.5, 0.3908], ["Ga", 0.0, 0.8333, 0.3908], ["Ga", 1.0, 0.3333, 0.3908], ["N", 0.0, 0.5, 0.3785], ["N", 0.1667, 0.8333, 0.3785], ["N", 0.0, 0.0, 0.3785], ["N", 0.1667, 0.3333, 0.3785], ["N", 0.3333, 0.6667, 0.3785], ["N", 0.3333, 0.1667, 0.3785], ["N", 0.5, 0.5, 0.3785], ["N", 0.6667, 0.8333, 0.3785], ["N", 0.5, 0.0, 0.3785], ["N", 0.6667, 0.3333, 0.3785], ["N", 0.8333, 0.6667, 0.3785], ["N", 0.8333, 0.1667, 0.3785], ["Ga", 0.0, 0.5, 0.3407], ["Ga", 0.1667, 0.8333, 0.3407], ["Ga", 0.0, 0.0, 0.3407], ["Ga", 0.1667, 0.3333, 0.3407], ["Ga", 0.3333, 0.6667, 0.3407], ["Ga", 0.3333, 0.1667, 0.3407], ["Ga", 0.5, 0.5, 0.3407], ["Ga", 0.6667, 0.8333, 0.3407], ["Ga", 0.5, 0.0, 0.3407], ["Ga", 0.6667, 0.3333, 0.3407], ["Ga", 0.8333, 0.6667, 0.3407], ["Ga", 0.8333, 0.1667, 0.3407], ["N", 0.1667, 0.6667, 0.3284], ["N", 0.3333, 1.0, 0.3284], ["N", 0.1667, 0.1667, 0.3284], ["N", 0.3333, 0.5, 0.3284], ["N", 0.5, 0.8333, 0.3284], ["N", 0.5, 0.3333, 0.3284], ["N", 0.6667, 0.6667, 0.3284], ["N", 0.8333, 1.0, 0.3284], ["N", 0.6667, 0.1667, 0.3284], ["N", 0.8333, 0.5, 0.3284], ["N", 0.0, 0.8333, 0.3284], ["N", 1.0, 0.3333, 0.3284], ["H", 0.3333, 1.0, 0.3087], ["H", 0.1667, 0.1667, 0.3087], ["H", 0.3333, 0.5, 0.3087], ["H", 0.5, 0.8333, 0.3087], ["H", 0.6667, 0.6667, 0.3087], ["H", 0.6667, 0.1667, 0.3087], ["H", 0.8333, 0.5, 0.3087], ["H", 0.0, 0.8333, 0.3087], ["H", 1.0, 0.3333, 0.3087], ["Ga", 0.0022, 0.5008, 0.0005], ["Ga", 0.1696, 0.8383, 0.9995], ["Ga", 0.0024, 0.0049, 0.9998], ["Ga", 0.1681, 0.3359, 0.0007], ["Ga", 0.3341, 0.6698, 0.9994], ["Ga", 0.3334, 0.1661, 0.9996], ["Ga", 0.5028, 0.5026, 0.9986], ["Ga", 0.6699, 0.8373, 0.0016], ["Ga", 0.5, 0.0021, 0.9995], ["Ga", 0.6628, 0.33, 0.9995], ["Ga", 0.8339, 0.6681, 0.0062], ["Ga", 0.8365, 0.1712, 0.9999], ["N", 0.1678, 0.6698, 0.0119], ["N", 0.3345, 0.003, 0.0131], ["N", 0.1696, 0.1692, 0.0127], ["N", 0.338, 0.5045, 0.0114], ["N", 0.5012, 0.8346, 0.0121], ["N", 0.4991, 0.3361, 0.012], ["N", 0.6658, 0.6661, 0.013], ["N", 0.8359, 0.0042, 0.0124], ["N", 0.6685, 0.1686, 0.0122], ["N", 0.8316, 0.4988, 0.012], ["N", 1.0, 0.8363, 0.0123], ["N", 0.0026, 0.336, 0.0133], ["Ga", 0.1673, 0.6674, 0.0497], ["Ga", 0.3339, 0.001, 0.0501], ["Ga", 0.1678, 0.1674, 0.05], ["Ga", 0.3341, 0.5007, 0.0495], ["Ga", 0.4994, 0.8338, 0.0498], ["Ga", 0.4992, 0.3335, 0.0496], ["Ga", 0.6646, 0.6659, 0.0509], ["Ga", 0.8343, 0.0014, 0.05], ["Ga", 0.6667, 0.1664, 0.0497], ["Ga", 0.8329, 0.4978, 0.0505], ["Ga", 0.0021, 0.8358, 0.0505], ["Ga", 0.0003, 0.3332, 0.0503], ["N", 0.0, 0.5, 0.0624], ["N", 0.1667, 0.8333, 0.0624], ["N", 0.0, 0.0, 0.0624], ["N", 0.1667, 0.3333, 0.0624], ["N", 0.3333, 0.6667, 0.0624], ["N", 0.3333, 0.1667, 0.0624], ["N", 0.5, 0.5, 0.0624], ["N", 0.6667, 0.8333, 0.0624], ["N", 0.5, 0.0, 0.0624], ["N", 0.6667, 0.3333, 0.0624], ["N", 0.8333, 0.6667, 0.0624], ["N", 0.8333, 0.1667, 0.0624], ["Ga", 0.0, 0.5, 0.1002], ["Ga", 0.1667, 0.8333, 0.1002], ["Ga", 0.0, 0.0, 0.1002], ["Ga", 0.1667, 0.3333, 0.1002], ["Ga", 0.3333, 0.6667, 0.1002], ["Ga", 0.3333, 0.1667, 0.1002], ["Ga", 0.5, 0.5, 0.1002], ["Ga", 0.6667, 0.8333, 0.1002], ["Ga", 0.5, 0.0, 0.1002], ["Ga", 0.6667, 0.3333, 0.1002], ["Ga", 0.8333, 0.6667, 0.1002], ["Ga", 0.8333, 0.1667, 0.1002], ["N", 0.1667, 0.6667, 0.1125], ["N", 0.3333, 1.0, 0.1125], ["N", 0.1667, 0.1667, 0.1125], ["N", 0.3333, 0.5, 0.1125], ["N", 0.5, 0.8333, 0.1125], ["N", 0.5, 0.3333, 0.1125], ["N", 0.6667, 0.6667, 0.1125], ["N", 0.8333, 1.0, 0.1125], ["N", 0.6667, 0.1667, 0.1125], ["N", 0.8333, 0.5, 0.1125], ["N", 0.0, 0.8333, 0.1125], ["N", 1.0, 0.3333, 0.1125], ["Ga", 0.1667, 0.6667, 0.1503], ["Ga", 0.3333, 1.0, 0.1503], ["Ga", 0.1667, 0.1667, 0.1503], ["Ga", 0.3333, 0.5, 0.1503], ["Ga", 0.5, 0.8333, 0.1503], ["Ga", 0.5, 0.3333, 0.1503], ["Ga", 0.6667, 0.6667, 0.1503], ["Ga", 0.8333, 1.0, 0.1503], ["Ga", 0.6667, 0.1667, 0.1503], ["Ga", 0.8333, 0.5, 0.1503], ["Ga", 0.0, 0.8333, 0.1503], ["Ga", 1.0, 0.3333, 0.1503], ["N", 0.0, 0.5, 0.1626], ["N", 0.1667, 0.8333, 0.1626], ["N", 0.0, 0.0, 0.1626], ["N", 0.1667, 0.3333, 0.1626], ["N", 0.3333, 0.6667, 0.1626], ["N", 0.3333, 0.1667, 0.1626], ["N", 0.5, 0.5, 0.1626], ["N", 0.6667, 0.8333, 0.1626], ["N", 0.5, 0.0, 0.1626], ["N", 0.6667, 0.3333, 0.1626], ["N", 0.8333, 0.6667, 0.1626], ["N", 0.8333, 0.1667, 0.1626], ["Ga", 0.0, 0.5, 0.2003], ["Ga", 0.1667, 0.8333, 0.2003], ["Ga", 0.0, 0.0, 0.2003], ["Ga", 0.1667, 0.3333, 0.2003], ["Ga", 0.3333, 0.6667, 0.2003], ["Ga", 0.3333, 0.1667, 0.2003], ["Ga", 0.5, 0.5, 0.2003], ["Ga", 0.6667, 0.8333, 0.2003], ["Ga", 0.5, 0.0, 0.2003], ["Ga", 0.6667, 0.3333, 0.2003], ["Ga", 0.8333, 0.6667, 0.2003], ["Ga", 0.8333, 0.1667, 0.2003], ["N", 0.1667, 0.6667, 0.2127], ["N", 0.3333, 1.0, 0.2127], ["N", 0.1667, 0.1667, 0.2127], ["N", 0.3333, 0.5, 0.2127], ["N", 0.5, 0.8333, 0.2127], ["N", 0.5, 0.3333, 0.2127], ["N", 0.6667, 0.6667, 0.2127], ["N", 0.8333, 1.0, 0.2127], ["N", 0.6667, 0.1667, 0.2127], ["N", 0.8333, 0.5, 0.2127], ["N", 0.0, 0.8333, 0.2127], ["N", 1.0, 0.3333, 0.2127], ["H", 0.3333, 1.0, 0.2324], ["H", 0.1667, 0.1667, 0.2324], ["H", 0.3333, 0.5, 0.2324], ["H", 0.5, 0.8333, 0.2324], ["H", 0.6667, 0.6667, 0.2324], ["H", 0.6667, 0.1667, 0.2324], ["H", 0.8333, 0.5, 0.2324], ["H", 0.0, 0.8333, 0.2324], ["H", 1.0, 0.3333, 0.2324], ["O", 0.822, 0.3451, 0.6178], ["O", 0.2774, 0.818, 0.921], ["O", 0.6975, 0.3441, 0.575], ["Nb", 0.655, 0.657, 0.6014], ["O", 0.9732, 0.3869, 0.7334], ["Nb", 0.215, 0.1993, 0.601], ["O", 0.2823, 0.6084, 0.8799], ["O", 0.2473, 0.7912, 0.7834], ["O", 0.6908, 0.8156, 0.9674], ["O", 0.3246, 0.3075, 0.9241], ["O", 0.3735, 0.9882, 0.7122], ["O", 0.1773, 0.311, 0.5777], ["Sn", 0.5258, 0.1111, 0.7367], ["O", 0.0415, 0.3996, 0.8517], ["O", 0.3535, 0.6845, 0.5746], ["O", 0.985, 0.5416, 0.8868], ["Sn", 0.3819, 0.5026, 0.8841], ["Sn", 0.1841, 0.8561, 0.6166], ["O", 0.0152, 0.2175, 0.9233], ["O", 0.5255, 0.6987, 0.6178], ["O", 0.9857, 0.4827, 0.9658], ["O", 0.0116, 0.4235, 0.7994], ["O", 0.1645, 0.8618, 0.9653], ["O", 0.5297, 0.9961, 0.5766], ["O", 0.0492, 0.0546, 0.8322], ["O", 0.811, 0.8381, 0.615], ["O", 0.6194, 0.4126, 0.914], ["O", 0.7859, 0.6006, 0.8815], ["Nb", 0.7967, 0.4375, 0.8907], ["O", 0.4249, 0.5776, 0.9196], ["O", 0.0035, 0.6659, 0.6208], ["O", 0.2469, 0.8975, 0.6566], ["O", 0.9891, 0.0152, 0.5753], ["O", 0.4899, 0.0007, 0.9651], ["Nb", 0.3717, 0.9759, 0.7935], ["O", 0.1737, 0.8339, 0.5788], ["O", 0.024, 0.0393, 0.9653], ["O", 0.529, 0.5149, 0.9614], ["O", 0.8154, 0.6425, 0.5784], ["O", 0.7422, 0.7715, 0.9122], ["Nb", 0.474, 0.8101, 0.5969], ["O", 0.8643, 0.2695, 0.6791], ["O", 0.7508, 0.9277, 0.8045], ["O", 0.2711, 0.0065, 0.8181], ["O", 0.8536, 0.1565, 0.833], ["O", 0.9857, 0.5163, 0.5758], ["Sn", 0.3329, 0.982, 0.9453], ["O", 0.1467, 0.0514, 0.9172], ["Nb", 0.2994, 0.6668, 0.9287], ["O", 0.7211, 0.2985, 0.7491], ["Nb", 0.3922, 0.0289, 0.6757], ["O", 0.6288, 0.3283, 0.9647], ["O", 0.1623, 0.334, 0.9654], ["O", 0.756, 0.3329, 0.8608], ["O", 0.6723, 0.3475, 0.6581], ["O", 0.8522, 0.1981, 0.9651], ["O", 0.5592, 0.6293, 0.8662], ["Nb", 0.1332, 0.1827, 0.9427], ["O", 0.335, 0.6698, 0.9635], ["O", 0.347, 0.3213, 0.8739], ["O", 0.7214, 0.0684, 0.6212], ["O", 0.849, 0.5137, 0.7013], ["Nb", 0.2966, 0.1548, 0.8955], ["O", 0.0354, 0.7838, 0.8102], ["O", 0.211, 0.6441, 0.8258], ["O", 0.7566, 0.9238, 0.8663], ["O", 0.174, 0.0275, 0.6178], ["O", 0.3629, 0.3273, 0.6226], ["Nb", 0.0737, 0.6424, 0.7996], ["O", 0.664, 0.8385, 0.5774], ["Nb", 0.8732, 0.5267, 0.5999], ["O", 0.9547, 0.5649, 0.7711], ["O", 0.5574, 0.0459, 0.6636], ["Nb", 0.5233, 0.3156, 0.6364], ["Nb", 0.5097, 0.3503, 0.9427], ["O", 0.531, 0.834, 0.9269], ["Nb", 0.7443, 0.7429, 0.8757], ["O", 0.32, 0.1711, 0.576], ["Nb", 0.8796, 0.3505, 0.8297], ["Nb", 0.6035, 0.7318, 0.9371], ["Nb", 0.1291, 0.5958, 0.8583], ["Nb", 0.708, 0.0635, 0.7904], ["O", 0.5326, 0.544, 0.5761], ["O", 0.135, 0.5032, 0.9254], ["O", 0.5297, 0.0006, 0.8106], ["Sn", 0.6827, 0.1786, 0.5927], ["O", 0.3569, 0.8359, 0.6179], ["O", 0.8296, 0.1466, 0.5756], ["O", 0.5325, 0.1858, 0.6166], ["O", 0.1254, 0.7751, 0.8591], ["O", 0.9469, 0.5484, 0.8319], ["O", 0.2287, 0.0371, 0.8678], ["Nb", 0.8603, 0.9923, 0.8356], ["Nb", 0.8185, 0.3504, 0.7078], ["O", 0.7442, 0.2584, 0.8017], ["O", 0.5917, 0.0065, 0.761], ["Nb", 0.1011, 0.9047, 0.84], ["O", 0.8894, 0.8169, 0.849], ["O", 0.4011, 0.1936, 0.6645], ["Sn", 0.7372, 0.2088, 0.6498], ["O", 0.3376, 0.1717, 0.9632], ["O", 0.8737, 0.1779, 0.7726], ["O", 0.4088, 0.1028, 0.7667], ["O", 0.4268, 0.134, 0.917], ["Nb", 0.8724, 0.0186, 0.601], ["O", 0.6158, 0.2188, 0.7057], ["Nb", 0.8946, 0.3643, 0.7654], ["O", 0.6654, 0.5112, 0.62], ["O", 0.8215, 0.3386, 0.9195], ["O", 0.0186, 0.1472, 0.6193], ["Nb", 0.9558, 0.3426, 0.942]]}, "definitions": "The barrier for holes is the channel's valence edge less the insulator's, and that for electrons is the insulator's conduction edge less the channel's. By our own rule, the glass's valence edge passes over one filled level for every 20 anions, which in oxides usually puts it 0.2 to 0.7 eV under the highest, and with nitrogen can put it further. Its conduction edge passes over up to as many empty levels that are spread over fewer than ten atoms.", "run_times": ["r²SCAN and HSE06 on the channel's crystal (4 atoms): 11 s on 16 vCPUs (Intel Xeon).", "melt, quench and vibrations of the glass with PET-MAD, 6 runs (102 atoms): 1,233 to 1,827 s each on 4 vCPUs (AMD EPYC, Intel Xeon).", "r²SCAN relaxation of the glass in the DFT code, 6 runs (102 atoms): 348 to 1,288 s each on 16 vCPUs (Intel Xeon).", "levels of the glass in the DFT code, once with HSE06 and twice with dielectric-dependent PBE0, 6 runs (102 atoms): 369 to 899 s each on 16 vCPUs (Intel Xeon).", "melt and quench of the insulator on the channel with PET-MAD, 10 runs (279 atoms): 1,299 to 2,410 s each on 16 vCPUs (AMD EPYC).", "r²SCAN relaxation of the stack in the DFT code, 10 runs (369 atoms): 455 to 1,884 s each on 16 vCPUs (Intel Xeon)."]}